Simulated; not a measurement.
{"formula": "SrPdRuO6", "space_group": "P312", "property": "electric field gradients and quadrupole couplings", "method": {"name": "r²SCAN", "program": "dft", "known_error": "In our tests on 74 crystals, none a known magnet or with a U, 83 quadrupole couplings lay typically 10% from the measured ones, but small ones can be far off, and in four salts with nearly degenerate d orbitals Fe's Mössbauer splittings were mostly 1.6 to 3 times too large."}, "notes": ["The gradients are for atoms at rest. Vzz is the tensor's principal value of largest size. A coupling is the size of eQVzz/h, for the isotope's tabulated quadrupole moment Q (Stone, IAEA, INDC(NDS)-0833, 2021).", "The remaining notes are on the crystal's structure and ground state.", "Without a U, r²SCAN can turn an insulating oxide or halide with moments into a metal.", "r²SCAN can give a metal moments that are too large, or that the real one lacks, and can choose the wrong order."], "caution": "Some of these results are doubtful; see the notes after them.", "structure": {"cell": {"a": 5.193, "c": 5.308}, "sites": [["Sr", "1a", 0, 0, 0], ["Pd", "1d", "1/3", "2/3", 0.5], ["Ru", "1f", "2/3", "1/3", 0.5], ["O", "6l", 0.3824, 0.0092, 0.7015]], "relaxed_in": "r²SCAN", "starting_structure": "a calculated one from the Alexandria database"}, "values": {"sites": {"Sr": {"Vzz_1e21_V_per_m2": -3.15, "asymmetry": 0.38, "isotope": "87Sr", "quadrupole_coupling_size_MHz": 23.3, "highest_NQR_line_MHz": 3.83}, "Pd": {"Vzz_1e21_V_per_m2": null}, "Ru": {"Vzz_1e21_V_per_m2": 6.32, "asymmetry": 0.75, "isotope": "101Ru", "quadrupole_coupling_size_MHz": 70.4, "highest_NQR_line_MHz": 19.4}, "O": {"Vzz_1e21_V_per_m2": -8.2, "asymmetry": 0.81, "isotope": "17O", "quadrupole_coupling_size_MHz": 5.08, "highest_NQR_line_MHz": 1.39}}}, "ground_state": {"method": "r²SCAN", "program": "dft", "energy_above_hull_meV_per_atom": 42, "magnetic_order": "ferromagnetic"}, "notes_on_the_results": {"notes": ["In 10²¹ V/m², Vzz comes out as +1.72 (asymmetry 0.42) at Pd. That isn't given as a value, since it's what is left of large parts that cancel, on which our codes have disagreed.", "By Löwdin's projections, O's p orbital along the axis of Vzz holds 1.74 electrons, and the two across it 1.54 each on average. These counts move charge from anions to cations, so they compare only between sites with like neighbours, and to about 0.03 electron. In our tests an imbalance of under 0.2 electron followed the gradient poorly.", "At Sr and Ru, a coarser mesh of k-points may change the gradient by up to a quarter, or by 0.04 × 10²¹ V/m² where it is small.", "The gradients are those of the magnetic state, whose order, uneven filling of the orbitals or slight distortion can give a site a gradient or an asymmetry that the structure's symmetry forbids. Where it makes a site's atoms differ, the largest is given. Vzz runs from −8.20 to +7.71 at O. An NQR line leaves out the hyperfine field of that order, which would split it.", "Where the asymmetry is near 1, Vzz's sign and axis say little.", "The remaining notes are on the crystal's structure and ground state.", "A distortion to a lower symmetry strains the crystal by up to 0.9% and shifts atoms by up to 0.03 Å, which is averaged out in the structure that is given.", "The ground state leaves out spin–orbit coupling, which is strong on Ru, and can change or remove the moments, and with them the order and any gap."]}, "run_times": {"this_property": ["r²SCAN single point with electric field gradients, 2 runs (9 atoms, spin-polarised): 2.2 min (1,536 k-points) and 2.5 min (3,328 k-points) on 16 vCPUs (AMD EPYC).", "r²SCAN single point (9 atoms, 720 k-points, spin-polarised): 51 s on 16 vCPUs (AMD EPYC).", "Together these used 88 vCPU-minutes."]}}